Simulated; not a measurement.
{"formula": "C20H26O16Zn2", "space_group": "P-1", "property": "effective masses", "method": {"name": "r²SCAN+rVV10 without spin–orbit coupling or phonons, as the bare bands' conductivity masses, averaged over each edge's carriers at 300 K", "program": "The DFT code and BoltzTraP2 26.3.1"}, "notes": ["A carrier's mass is the harmonic mean over directions.", "The distance to the next band is the least at one k-point, among the states within 0.1 eV of the edge.", "Values are capped at 50 mₑ. A heavier mass is only rough, and the interpolation's noise can make it far too light.", "Coordinates of k are in the reciprocal axes of the conventional cell.", "The remaining notes are on the crystal's structure and ground state.", "The gap in r²SCAN+rVV10 is typically 20 to 30% too narrow, by our tests."], "caution": "Some of these results are doubtful; see the notes after them.", "values": {"electron_mass_mₑ": 4.3, "electron_masses_by_direction_mₑ": {"at 3° from a": 2.1, "at 4° from the normal to the ab plane": 6.6, "at 8° from b": 16}, "electron_mass_within_layers_mₑ": 6.3, "electron_density_of_states_mass_mₑ": 4.2, "effective_density_of_conduction_states_at_300_K_per_cm3": 2.2e+20, "conduction_bottom_at": "zone-boundary point k = (0.5, 0.5, 0.5)", "distance_to_the_next_conduction_band_eV": 0.52, "hole_mass_mₑ": 5.7, "hole_masses_by_direction_mₑ": {"at 8° from a": 2.2, "at 4° from b": 15, "at 2° from the normal to the ab plane": "over 50"}, "hole_mass_within_layers_mₑ": 17, "hole_density_of_states_mass_mₑ": 6.4, "effective_density_of_valence_states_at_300_K_per_cm3": 4e+20, "valence_top_at": "zone-boundary point k = (0.5, 0, 0.5)", "distance_to_the_next_valence_band_eV": 0.29}, "structure": {"cell": {"a": 7.463, "b": 8.517, "c": 9.755, "alpha": 68.81, "beta": 77.68, "gamma": 85.86}, "sites": [["Zn", "2i", 0.0336, 0.1458, 0.1134], ["H", "2i", 0.1035, 0.1258, 0.5595], ["H", "2i", 0.1724, 0.5813, 0.9759], ["H", "2i", 0.2554, 0.5138, 0.6967], ["H", "2i", 0.2828, 0.6057, 0.2282], ["H", "2i", 0.3162, 0.8908, 0.0787], ["H", "2i", 0.2473, 0.8074, 0.5998], ["H", "2i", 0.2969, 0.7385, 0.899], ["H", "2i", 0.2783, 0.887, 0.2434], ["H", "2i", 0.3724, 0.0609, 0.3874], ["H", "2i", 0.4144, 0.0375, 0.6422], ["H", "2i", 0.4362, 0.3056, 0.0259], ["H", "2i", 0.4383, 0.1138, 0.0851], ["H", "2i", 0.466, 0.7094, 0.5866], ["C", "2i", 0.1485, 0.1933, 0.802], ["C", "2i", 0.1599, 0.3063, 0.2595], ["C", "2i", 0.153, 0.2523, 0.5312], ["C", "2i", 0.1825, 0.3083, 0.6419], ["C", "2i", 0.1878, 0.3617, 0.382], ["C", "2i", 0.2413, 0.473, 0.6065], ["C", "2i", 0.2525, 0.5238, 0.3449], ["C", "2i", 0.2772, 0.5801, 0.4571], ["C", "2i", 0.3756, 0.8007, 0.5233], ["C", "2i", 0.4684, 0.9704, 0.4439], ["O", "2i", 0.0816, 0.164, 0.2984], ["O", "2i", 0.1283, 0.2613, 0.8999], ["O", "2i", 0.146, 0.0364, 0.8315], ["O", "2i", 0.1881, 0.6874, 0.8901], ["O", "2i", 0.2151, 0.3968, 0.1248], ["O", "2i", 0.2669, 0.9579, 0.141], ["O", "2i", 0.3362, 0.7421, 0.411], ["O", "2i", 0.479, 0.7884, 0.9644]], "relaxed_in": "r²SCAN+rVV10", "starting_structure": "a measured one from the Crystallography Open Database"}, "ground_state": {"method": "r²SCAN+rVV10", "program": "dft", "energy_above_hull_meV_per_atom": 138, "magnetic_order": "none"}, "notes_on_the_results": {"notes": ["Holes, whose edge lies at the zone-boundary point k = (0.5, 0, 0.5): 2.21 mₑ at 8° from a, 14.8 at 4° from b and 150 at 2° from the normal to the ab plane, with a harmonic mean of 5.71. Within the layers the mass runs from 9.25 mₑ at 16° from [110] to 140 at 2° from the normal to the ab plane, with a harmonic mean of 17.4, or 15.6 with the heavier counted as 50. Their density-of-states mass, with all bands and valleys, is 6.38 mₑ. At the edge's own wavevector, the next band lies 0.48 eV lower. Among the states within 0.1 eV of the edge, that vertical distance falls to about 0.29 eV."], "on_the_method": {"known_error": "We have no test on bands as narrow as its electrons' and holes', whose masses depend strongly on the functional, and whose real carriers often hop as small polarons."}}, "run_times": {"this_property": ["r²SCAN+rVV10 single point with band energies, 5 runs (64 atoms, 18 k-points): from 14 s (bands at 27 k-points) to 97 s (bands at 320 k-points) on 16 vCPUs (AMD EPYC), summing to 4.5 min.", "BoltzTraP2, band interpolation and Boltzmann transport (64 atoms, 3 bands, 327 irreducible k-points): 5 s on 4 vCPUs (AMD EPYC).", "Together these used 73 vCPU-minutes."]}}